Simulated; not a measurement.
{"formula": "Sc2CoNiAl", "space_group": "Imm2", "property": "relaxed structure and formation energy", "method": {"name": "r²SCAN", "program": "dft", "known_error": "On alloys and other crystals with few anions or none in our tests, it missed measured formation enthalpies by 0.05 eV per atom and volumes by 1.5% on average. Its competing phases and elements may have used one too. Put on one zero, their energies agreed within 0.13 meV per atom in nine of ten, but about one magnetic run in fifty ended in another state."}, "notes": ["A learned potential took the relaxation's first steps, and DFT finished it. No distortion of lower symmetry was looked for, except any that an order of spins or orbitals brings, so the crystal may be unstable against one.", "The hull is built from a list of measured and predicted phases of these elements, in the same method. Most of those were relaxed by a learned potential and then loosely by DFT, which in a few left the potential's cell as it was.", "In our tests the cohesive energies of 22 transition metals missed by 0.4 eV per atom on average, and a compound carries its elements' errors in proportion.", "The states at the Fermi level are averaged over about 0.1 eV.", "Our list of phases has no other structure of this formula, so none was compared.", "r²SCAN puts the magnetic metals Cr, Fe and Co too low in energy beside many of their compounds, so one that has been made can seem unstable, most of all where that element is among its competing phases. In our tests, the formation energies of CoSb, Co₂P, Zr₂Co, HfCo₂, FeGe, FeSi and Cr₃Si lay about 0.1 to 0.2 eV per atom above measured ones, but those of Pt's alloys with Cr or Fe (CrPt₃, FePt, FePt₃ and Fe₃Pt) lay about as far below."], "values": {"formation_energy_eV_per_atom": -0.475, "energy_above_hull_meV_per_atom": 32, "cohesive_energy_eV_per_atom": 4.68, "band_gap_eV": 0.0, "states_at_fermi_level_per_eV_per_atom": 0.68, "unenhanced_sommerfeld_coefficient_mJ_per_K2_per_mol_of_atoms": 1.6, "density_g_per_cm3": 4.93, "volume_Å3_per_atom": 15.81, "magnetic_order": "none", "dimensions_of_bonding": 3, "is_polar": true, "nearest_neighbours_Å": {"Co–Ni": 2.38, "Co–Al": 2.45, "Sc–Ni": 2.64}, "neighbours": {"Sc": "3 Ni (1 at 2.64 and 2 at 2.81 Å), 3 Co (1 at 2.67 and 2 at 2.78 Å), 4 Al (1 at 2.99, 2 at 3.01 and 1 at 3.06 Å) and 5 Sc (1 at 3.08 and 4 at 3.36 Å)", "Co": "2 Ni at 2.38 and 2.82 Å, 2 Al at 2.45 Å and 6 Sc (2 at 2.67 and 4 at 2.78 Å)", "Ni": "2 Co at 2.38 and 2.82 Å, 2 Al at 2.46 Å and 6 Sc (2 at 2.64 and 4 at 2.81 Å)", "Al": "2 Co at 2.45 Å, 2 Ni at 2.46 Å and 8 Sc (2 at 2.99, 4 at 3.01 and 2 at 3.06 Å) [distorted icosahedron]"}, "lowest_mixture_of_other_formulas": [{"formula": "ScNiAl", "space_group": "Pnma", "share_of_atoms": 0.6, "formation_energy_eV_per_atom": -0.648, "structure_is_from": "our own calculations"}, {"formula": "ScCo", "space_group": "Pm-3m", "share_of_atoms": 0.4, "formation_energy_eV_per_atom": -0.295, "structure_is_from": "the Materials Project"}], "energy_above_that_mixture_meV_per_atom": 32}, "structure": {"cell": {"a": 4.01, "b": 7.58, "c": 5.202}, "sites": [["Sc", "4d", 0, 0.2966, 0], ["Co", "2a", 0, 0, 0.2767], ["Ni", "2a", 0, 0, 0.7339], ["Al", "2b", 0, 0.5, 0.5076]], "relaxed_in": "r²SCAN", "before_relaxation": {"source": "a calculated one from the Open Quantum Materials Database", "space_group": "Imm2", "cell": {"a": 4.028, "b": 7.606, "c": 5.22}, "sites": [["Sc", "4d", 0, 0.2965, 0], ["Co", "2a", 0, 0, 0.275], ["Ni", "2a", 0, 0, 0.7329], ["Al", "2b", 0, 0.5, 0.5078]]}}, "notes_on_the_results": {"notes": ["The formation energy is relative to hcp Sc (ferromagnetic in r²SCAN, unlike the real metal; the moments lower that metal by about 40 meV per Sc atom), ferromagnetic fcc Co (lower in r²SCAN than its usual form), ferromagnetic fcc Ni and fcc Al.", "The relaxed crystal is itself among the listed phases, one from OQMD.", "No lower state came from starting with parallel or opposed spins."]}, "run_times": {"relaxation_and_ground_state": ["The learned potential PET-OMat, first guess at the structure, which DFT may not use (5 atoms): 12 s on 4 vCPUs (AMD EPYC).", "r²SCAN single point, 7 runs: from 10 s (5 atoms, 576 k-points, light settings) to 51 s (10 atoms, 288 k-points, spin-polarised, light settings) on 4 vCPUs (AMD EPYC), summing to 2.8 min.", "r²SCAN single point, 3 runs (10 atoms, 288 k-points, spin-polarised, light settings): 26 to 33 s each on 16 vCPUs (AMD EPYC), summing to 88 s.", "r²SCAN relaxation (5 atoms, 576 k-points, 6 steps): 20 s on 4 vCPUs (AMD EPYC).", "r²SCAN single point with band energies (5 atoms, 576 k-points, bands at 476 k-points): 38 s on 4 vCPUs (AMD EPYC).", "Together these used 39 vCPU-minutes."]}}